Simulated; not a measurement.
{"formula": "Na2PtH6", "space_group": "Fm-3m", "property": "dielectric response", "method": {"name": "r²SCAN perturbation theory, at 0 K", "program": "dft", "known_error": "In our tests against measurements, in r²SCAN, electronic permittivities under 5, in transition metals' compounds, were typically 10% off (4 crystals), and static ones under 20 were 4% off (85, mostly measured at room temperature)."}, "notes": ["The indices and the reflectance, at normal incidence, hold well below the gap and above the vibrations, and the polarisability is by Clausius and Mossotti's relation.", "Tensors have x along a and y in the plane of a and b, and a Born tensor is that of the atom at its site's listed position, with a row for each direction of the field.", "The listed frequencies are harmonic, at Γ and transverse, with each degenerate set given once. Stability away from Γ wasn't calculated.", "The values leave out spin–orbit coupling.", "The remaining notes are on the crystal's structure and ground state.", "The gap in r²SCAN is typically 20 to 30% too narrow, by our tests.", "With spin–orbit coupling a gap in r²SCAN is usually too narrow, so it needn't be nearer the real one than the gap without."], "structure": {"cell": {"a": 7.266}, "sites": [["Na", "8c", 0.25, 0.25, 0.25], ["Pt", "4a", 0, 0, 0], ["H", "24e", 0.2251, 0, 0]], "relaxed_in": "r²SCAN", "starting_structure": "a calculated one from the Materials Project"}, "values": {"static_permittivity": 6.65, "electronic_permittivity": 3.13, "ionic_permittivity": 3.52, "refractive_index": 1.77, "principal_refractive_indices": [1.768, 1.768, 1.768], "birefringence": 0.0, "reflectance_below_the_gap": 0.077, "electronic_polarisability_Å3_per_formula_unit": 9.5, "static_permittivity_tensor": [[6.65, 0, 0], [0, 6.65, 0], [0, 0, 6.65]], "electronic_permittivity_tensor": [[3.13, 0, 0], [0, 3.13, 0], [0, 0, 3.13]], "born_charges_e": [{"site": "Na", "mean": 1.03}, {"site": "Pt", "mean": -0.64}, {"site": "H", "mean": -0.23, "tensor": [[-0.92, 0, 0], [0, 0.11, 0], [0, 0, 0.11]]}], "infrared_active_frequencies_cm-1": [137, 917, 1813], "permittivity_that_each_adds": [3.22, 0.04, 0.26], "other_optical_frequencies_cm-1": [154, 316, 852, 860, 2159, 2169], "highest_polar_longitudinal_frequency_cm-1": 1886}, "ground_state": {"method": "r²SCAN", "program": "dft", "energy_above_hull_meV_per_atom": 0, "magnetic_order": "none"}, "notes_on_the_results": {"notes": ["Of the 3.52 that the ions add to the mean permittivity, 3.22 comes from the vibration at 137 cm⁻¹ (kinetic energy 81% Na and 19% Pt). The polar vibrations' mean frequency, weighted by what each adds and taken over inverse squares, is 143 cm⁻¹.", "The lowest optical vibration's kinetic energy is 81% Na and 19% Pt, and the highest one's 100% H.", "The structure's symmetry forbids piezoelectricity."]}, "run_times": {"this_property": ["r²SCAN DFPT Γ-point phonons, permittivity and Born charges with their ground state (9 atoms, 5×5×5 k-mesh, further k-points of its own for the field's response): 14 s on 4 vCPUs (Intel Xeon)."]}}